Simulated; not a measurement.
{"formula": "LiCaLaS3", "space_group": "Pnma", "property": "orbital make-up of the electronic states", "method": {"name": "r²SCAN, with Löwdin's projections of the states", "program": "our DFT code", "known_error": "In our tests on 61 crystals, our DFT code and VASP agreed within 0.05 eV on a centre and 1 point on a share nine times in ten, but another choice of orbitals often changes a share by 10 to 60% of itself, and typically moves a centre by 0.1 eV, or by 0.3 for an early metal's d and 0.7 for a metal's p."}, "notes": ["Our DFT code projects the states on free atoms' orbitals, made orthogonal by Löwdin's method, and our own script averages over energy, so counts and shares are approximate.", "A shell's centre is the mean energy of the middle 80% of its filled states, over all its element's atoms, and its marks are the means around their 10% and 90% points. Its count includes its share of the bonds, so a formally empty shell has one too.", "Energies are from the valence-band top, and states are counted down to −12 eV, or −17 for La 5d and S 3p. A shell may have gaps between its marks, so its centre is a mean and needn't be a level. Weight in a distant band can pull a mark far out, and the centre too.", "The shares of the highest filled and the lowest empty state are means over any states that are degenerate with them. Those within 0.3 eV can differ, since a flatter band nearby can outweigh that state.", "The rest of the states lies in shells that aren't named, such as most elements' outer s, or in no orbital, as between the atoms. Most metals' empty p shells aren't projected on, so their neighbours' counts and shares take in part of that weight.", "The empty d shell of Ca is projected on for the shares, and not for the counts.", "The d shells of Ca and La are wide enough to take in part of the neighbours' states, so their weight in the filled states can be too high.", "The f shell of La is empty in the free atom, so its count is mixed in from other states, and its weight in the filled states depends much on the projection.", "r²SCAN puts the empty f levels of La too low, so their share of the lowest empty states can be too high.", "The remaining notes are on the crystal's structure and ground state.", "The gap in r²SCAN is typically 20 to 30% too narrow, by our tests."], "values": {"filled_shells": {"La 5d": {"electrons_per_atom": 1.8, "centre_eV": null, "lower_mark_eV": null, "upper_mark_eV": -1.0}, "La 4f": {"electrons_per_atom": 0.2, "centre_eV": -1.23, "lower_mark_eV": -4.5, "upper_mark_eV": -0.4}, "S 3p": {"electrons_per_atom": 5.1, "centre_eV": -1.7, "lower_mark_eV": -2.9, "upper_mark_eV": -0.6}}, "shares_within_0.3_eV_of_the_valence_band_top_percent": {"S 3p": 89, "La 5d": 3, "La 4f": 3, "Ca 3d": 2, "the rest": 3}, "shares_within_0.3_eV_of_the_conduction_band_bottom_percent": {"La 5d": 52, "Ca 3d": 27, "S 3p": 8, "La 4f": 7, "the rest": 6}, "shares_of_the_highest_filled_state_percent": {"S 3p": 92, "La 4f": 4, "La 5d": 2, "the rest": 2}, "shares_of_the_lowest_empty_state_percent": {"La 5d": 50, "Ca 3d": 32, "S 3p": 8, "La 4f": 4, "the rest": 6}}, "structure": {"cell": {"a": 11.211, "b": 4.083, "c": 11.458}, "sites": [["Li", "4c", 0.2503, 0.25, 0.2116], ["Ca", "4c", 0.3314, 0.25, 0.4874], ["La", "4c", 0.4884, 0.25, 0.82], ["S", "4c", 0.0556, 0.25, 0.1351], ["S", "4c", 0.2205, 0.25, 0.8133], ["S", "4c", 0.3826, 0.25, 0.0574]], "relaxed_in": "r²SCAN", "starting_structure": "a calculated one from the Open Quantum Materials Database"}, "ground_state": {"method": "r²SCAN", "program": "our DFT code", "energy_above_hull_meV_per_atom": 49, "magnetic_order": "none"}, "notes_on_the_results": {"notes": ["Part of La 5d lies far down, among the s bands, which pull its lower mark down to −11.3 eV, and can pull its centre too, which comes out at −3.17 eV, so neither is given as a value."]}, "run_times": {"this_property": ["Our DFT code, r²SCAN single point with density of states, 2 runs (24 atoms, 54 k-points, 350-point k-mesh for the density of states): 58 to 71 s each on 16 vCPUs (Intel Xeon).", "Of these, the runs added for the analysis of the shells (methods run: r²SCAN) used 15 vCPU-minutes.", "Of these, the runs added for the analysis of the band edges (methods run: r²SCAN) used 19 vCPU-minutes.", "A calculation may also rest on runs that weren't added for it."]}}